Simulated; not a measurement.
{"formula": "Rb3TcN3", "space_group": "P2_1/c", "property": "band gap", "method": {"name": "HSE06, without phonons or spin–orbit coupling, but for the values that name the coupling", "program": "dft", "known_error": "In our tests on 150 semiconductors to which it gave 1 to 4 eV, HSE06 missed the measured gap by 0.3 eV on average, and was up to about 1 eV too narrow in ionic ones."}, "notes": ["HSE06's band edges were sought on its k-mesh, at points where the ground state's bands lie at or near their edges, and where its own levels pointed to a narrower gap. So a place that symmetry doesn't fix is usually taken from those bands, and is only rough.", "Coordinates of k are in the reciprocal axes of the conventional cell."], "structure": {"cell": {"a": 7.728, "b": 7.002, "c": 11.308, "beta": 95.41}, "sites": [["Rb", "4e", 0.0366, 0.094, 0.1561], ["Rb", "4e", 0.3652, 0.1806, 0.9306], ["Rb", "4e", 0.3631, 0.6798, 0.8065], ["Tc", "4e", 0.1469, 0.5679, 0.0606], ["N", "4e", 0.1007, 0.0637, 0.4077], ["N", "4e", 0.233, 0.6998, 0.5403], ["N", "4e", 0.2767, 0.0674, 0.6676]], "relaxed_in": "r²SCAN", "starting_structure": "a calculated one from the Alexandria database"}, "values": {"band_gap_eV": 2.24, "gap_type": "indirect", "valence_top_at": "near k = (0.5, 0.23, 0)", "conduction_bottom_at": "Γ", "least_direct_gap_eV": 2.3, "least_direct_gap_at": "Γ", "band_gap_with_spin_orbit_eV": 2.24}, "ground_state": {"method": "r²SCAN", "program": "dft", "energy_above_hull_meV_per_atom": 0, "band_gap_eV": 1.45, "magnetic_order": "none"}, "notes_on_the_results": {"notes": ["Spin–orbit coupling doesn't change the gap in r²SCAN on this structure, and so is taken not to change HSE06's."]}, "run_times": {"this_property": ["HSE06 single point with band energies (28 atoms, 24 k-points, bands at 5 k-points): 45 s on 32 vCPUs (Intel Xeon).", "r²SCAN+SOC single point with band energies (28 atoms, 18 k-points, with a search for the band edges over many further k-points): 37 s on 16 vCPUs (Intel Xeon).", "Together these used 34 vCPU-minutes.", "Of these, the runs added for a study of the band edges with spin–orbit coupling (methods run: r²SCAN+SOC) used 9.9 vCPU-minutes.", "A calculation may also rest on runs that weren't added for it."]}}